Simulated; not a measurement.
{"formula": "CoCr2GeO6", "space_group": "R3", "property": "refractive index and optical absorption", "method": {"name": "r²SCAN+U by independent particles, moved to HSE06's gap, without excitons, local fields, phonons or spin–orbit coupling", "program": "dft", "known_error": "We have no test on magnets, and in our tests on 54 other crystals with direct gaps over 1.2 eV, it missed the refractive index measured below the gap by 3% on average."}, "notes": ["In a magnet one shift for all transitions is crude, and those within an ion's own shell, which colour many such crystals, are missing.", "The onsets share the error of HSE06's gap. In our tests on 44 magnetic insulators of 3d metals, HSE06 missed the measured gap, mostly an edge of absorption, by 0.7 eV on average, and was usually too wide.", "Coordinates of k are in the reciprocal axes of the conventional cell.", "The remaining notes are on the crystal's structure and ground state.", "In our tests on oxides, the gap in r²SCAN with a U missed measured ones by 0.5 eV on average, and was about as often too wide as too narrow.", "r²SCAN+U can choose the wrong magnetic order, or give one to a crystal that really has none."], "structure": {"cell": {"a": 5.001, "c": 13.558}, "sites": [["Co", "3a", 0, 0, 0], ["Cr", "3a", 0, 0, 0.2075], ["Cr", "3a", 0, 0, 0.7106], ["Ge", "3a", 0, 0, 0.5111], ["O", "9b", 0.0087, 0.354, 0.7823], ["O", "9b", 0.0503, 0.682, 0.2751]], "relaxed_in": "r²SCAN+U (U = 2.3 eV on Co and 1 eV on Cr)", "starting_structure": "a calculated one from the Alexandria database"}, "values": {"refractive_index_at_long_wavelengths": 2.14, "electronic_permittivity": 4.57, "refractive_index_at_589_nm": 2.2, "birefringence_at_long_wavelengths": 0.001, "birefringence_at_589_nm": 0.004, "abbe_number": 25, "onset_of_direct_absorption_at_1_per_μm_eV": 4.02, "onset_above_band_gap_eV": 0.02, "onset_of_direct_absorption_at_10_per_μm_eV": 4.24, "direct_absorption_at_589_nm_per_μm": 0, "efficiency_of_an_ideal_solar_cell_0.5_μm_thick_by_direct_absorption_percent": 0.0}, "ground_state": {"method": "r²SCAN+U", "program": "dft", "energy_above_hull_meV_per_atom": 51, "magnetic_order": "ferrimagnetic"}, "notes_on_the_results": {"notes": ["Every transition is moved up by 1.17 eV, which makes the least direct gap 4.00 eV, as in HSE06. That is also its band gap.", "The transition across r²SCAN+U's least direct gap, at a point near k = (0.49, −0.47, 0.87), is weak: its Kane energy 2|p|²/m is 0.05 eV, as a mean over polarisations (0.05 across c and 0.04 along c). No transition at that point up to 3.0 eV higher has a mean Kane energy of 1 eV.", "The polarisations' onsets lie close together: their spread, from where one reaches 1 per μm to where all do, is 0.01 eV.", "Up to 11 eV, the mean ε₂, smoothed by 0.1 eV, has peaks of 2.1 at 4.5 eV and 6.2 at 7.8 eV."]}, "run_times": {"this_property": ["HSE06 single point with band energies (10 atoms, 4×4×4 k-mesh, bands at 4 k-points, spin-polarised): 34 s on 16 vCPUs (AMD EPYC).", "r²SCAN+U single point with independent-particle optics (10 atoms, 432 k-points, 89 bands, k·p interpolation between the k-points, spin-polarised): 2.2 min on 4 vCPUs (AMD EPYC).", "r²SCAN+U single point with independent-particle optics (10 atoms, 432 k-points, 1 k-point for the optics, 30 empty bands, spin-polarised): 39 s on 16 vCPUs (AMD EPYC).", "Together these used 28 vCPU-minutes."]}}